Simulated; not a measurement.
{"formula": "InSb", "space_group": "F-43m", "property": "relaxed structure and ground state", "method": {"name": "r²SCAN+rVV10", "program": "dft", "spin_orbit_shift_from": {"band gap": "r²SCAN+rVV10+SOC", "formation energy": "r²SCAN+rVV10+SOC"}, "in_general": "The crystal is relaxed with density functional theory in a plane-wave PAW code, using r²SCAN+rVV10, with spin. That is r²SCAN, a meta-GGA functional, with the nonlocal rVV10 term for dispersion forces. DFT starts from a learned potential's guess (PET-MAD or PET-OMat) where that lies near the starting structure, and from the starting structure too where the guess goes far. A few collinear magnetic orders are tried wherever a moment survives, and the relaxation keeps the starting symmetry unless such an order lowers it. All this is at 0 K, for perfectly ordered crystals, without zero-point energy, spin–orbit coupling or a Hubbard U."}, "values": {"volume_Å3_per_atom": 34.67, "density_g_per_cm3": 5.67, "formation_energy_eV_per_atom": -0.201, "cohesive_energy_eV_per_atom": 2.92, "band_gap_eV": 0.11, "least_direct_gap_eV": 0.11, "formation_energy_with_spin_orbit_eV_per_atom": -0.204, "band_gap_with_spin_orbit_eV": 0.0, "magnetic_order": "none"}, "structure": {"cell": {"a": 6.522}, "sites": [["In", "4a", 0, 0, 0], ["Sb", "4c", 0.25, 0.25, 0.25]], "relaxed_in": "r²SCAN+rVV10", "starting_structure": "a measured one from the Crystallography Open Database", "before_relaxation": {"space_group": "F-43m", "cell": {"a": 6.487}, "sites": [["In", "4a", 0, 0, 0], ["Sb", "4c", 0.25, 0.25, 0.25]]}}, "measured": ["Measured at an unlisted temperature: a = 6.478 Å (Wyckoff, Crystal Structures, volume 1, 1963; COD 9008853). The relaxed volume is 2.0% larger.", "The calculation began from the structure of COD 1538815 (Kolm et al., Physical Review 108, 965, 1957)."], "notes_on_the_results": {"notes": ["Relaxed InSb: space group F-43m, 2 atoms in the primitive cell, 34.67 Å³ per atom, 5.67 g/cm³", "Neighbours: In has 4 Sb at 2.82 Å [tetrahedron]. Sb has 4 In at 2.82 Å [tetrahedron].", "Formation energy: −0.201 eV per atom, from fcc In (space group Fm-3m) and rhombohedral Sb (space group R-3m).", "Magnetism: no moments survive from a start with parallel spins.", "Band gap (r²SCAN+rVV10): 0.11 eV, direct, at Γ.", "Band gap in r²SCAN+rVV10, with spin–orbit coupling: none, as the valence and conduction bands touch. Without it the gap is 0.11 eV.", "In r²SCAN+rVV10 the coupling lowers the formation energy by 0.003 eV per atom, to −0.204."]}, "run_times": {"this_calculation": ["r²SCAN+rVV10 single point, 5 runs (2 atoms): from 2 s (6×6×6 k-mesh, light settings) to 7 s (5×5×5 k-mesh, spin-polarised) on 4 vCPUs (Intel Xeon), summing to 21 s.", "r²SCAN+rVV10 relaxation (2 atoms, 11×11×11 k-mesh, 4 steps): 19 s on 4 vCPUs (Intel Xeon).", "r²SCAN+rVV10 single point with band energies, 3 runs (2 atoms, 7×7×7 k-mesh): from 3 s (bands at 2 k-points) to 4 s (bands at 72 k-points) on 4 vCPUs (Intel Xeon), summing to 10 s.", "r²SCAN+rVV10+SOC single point with band energies (2 atoms, 6×6×6 k-mesh, bands at 7 k-points): 20 s on 4 vCPUs (Intel Xeon).", "Together these used 4.7 vCPU-minutes."]}}